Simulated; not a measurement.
{"formula": "Ag7AlF12", "space_group": "P-1", "property": "infrared spectrum", "method": {"name": "r²SCAN, from the harmonic vibrations at Γ and the Born charges, with those charges from Berry phases, and with the electronic permittivity in HSE06", "program": "dft", "known_error": "In our tests of r²SCAN on 200 measured infrared and Raman lines of 41 crystals, half of the frequencies were within 1.6% and nine in ten within 7%, soft ones worst, but no intensity was compared with a measurement; none of those tests was on a magnet."}, "notes": ["In our tests HSE06's electronic permittivity was 5% below the measured one in MnO, and 7 to 25% below PBEsol+U's in four oxides.", "By symmetry, the optical modes are 27Ag, seen in Raman spectra alone; and 30Au, seen in infrared spectra alone.", "Only a few kinds of bond are examined in naming a mode's motion, so it may also stretch others.", "The lines are at their harmonic, transverse frequencies. Stability away from Γ wasn't calculated. Intensities are areas, averaged over directions and for a mole of the formula as it's written. A relative one has the largest as 100, and is null where symmetry forbids the line. Only the main shares of the kinetic energy are given.", "The remaining notes are on the crystal's structure and ground state.", "r²SCAN can choose the wrong magnetic order, or give one to a crystal that really has none."], "caution": "The crystal's structure or ground state is in some doubt; see the notes after the results.", "structure": {"cell": {"a": 5.931, "b": 6.914, "c": 8.075, "alpha": 105.81, "beta": 100.43, "gamma": 114.91}, "sites": [["Ag", "1a", 0, 0, 0], ["Ag", "2i", 0.2128, 0.4939, 0.8612], ["Ag", "2i", 0.2727, 0.4972, 0.3953], ["Ag", "2i", 0.4909, 0.9732, 0.7507], ["Al", "1b", 0, 0, 0.5], ["F", "2i", 0.028, 0.7476, 0.5017], ["F", "2i", 0.1639, 0.1422, 0.7472], ["F", "2i", 0.196, 0.6566, 0.1779], ["F", "2i", 0.1985, 0.8097, 0.8923], ["F", "2i", 0.3179, 0.1313, 0.4716], ["F", "2i", 0.4012, 0.3308, 0.1473]], "relaxed_in": "r²SCAN", "starting_structure": "a calculated one from the Alexandria database"}, "values": {"infrared_active_lines": 30, "strongest_line_cm-1": 545, "its_intensity_km_per_mol": 936, "total_intensity_km_per_mol": 5656, "highest_polar_longitudinal_frequency_cm-1": 598, "lines": [{"frequency_cm-1": 39, "symmetry": "Ag", "relative_intensity": null, "raman_active": true, "kinetic_energy": "Ag 69%, F 31%"}, {"frequency_cm-1": 40, "symmetry": "Au", "relative_intensity": 0, "raman_active": false, "kinetic_energy": "Ag 90%"}, {"frequency_cm-1": 41, "symmetry": "Ag", "relative_intensity": null, "raman_active": true, "kinetic_energy": "Ag 75%, F 25%"}, {"frequency_cm-1": 48, "symmetry": "Au", "relative_intensity": 0, "raman_active": false, "kinetic_energy": "Ag 84%"}, {"frequency_cm-1": 55, "symmetry": "Au", "relative_intensity": 5, "raman_active": false, "kinetic_energy": "Ag 84%"}, {"frequency_cm-1": 55, "symmetry": "Ag", "relative_intensity": null, "raman_active": true, "kinetic_energy": "Ag 74%, F 26%"}, {"frequency_cm-1": 61, "symmetry": "Ag", "relative_intensity": null, "raman_active": true, "kinetic_energy": "Ag 83%, F 17%"}, {"frequency_cm-1": 61, "symmetry": "Au", "relative_intensity": 1, "raman_active": false, "kinetic_energy": "Ag 90%"}, {"frequency_cm-1": 64, "symmetry": "Au", "relative_intensity": 1, "raman_active": false, "kinetic_energy": "Ag 89%"}, {"frequency_cm-1": 67, "symmetry": "Ag", "relative_intensity": null, "raman_active": true, "kinetic_energy": "Ag 70%, F 30%"}, {"frequency_cm-1": 75, "symmetry": "Au", "relative_intensity": 6, "raman_active": false, "kinetic_energy": "Ag 85%"}, {"frequency_cm-1": 80, "symmetry": "Ag", "relative_intensity": null, "raman_active": true, "kinetic_energy": "Ag 72%, F 28%"}, {"frequency_cm-1": 89, "symmetry": "Ag", "relative_intensity": null, "raman_active": true, "kinetic_energy": "Ag 75%, F 25%"}, {"frequency_cm-1": 93, "symmetry": "Au", "relative_intensity": 11, "raman_active": false, "kinetic_energy": "F 56%, Ag 36%"}, {"frequency_cm-1": 97, "symmetry": "Ag", "relative_intensity": null, "raman_active": true, "kinetic_energy": "Ag 68%, F 32%"}, {"frequency_cm-1": 100, "symmetry": "Au", "relative_intensity": 10, "raman_active": false, "kinetic_energy": "Ag 71%, F 27%"}, {"frequency_cm-1": 105, "symmetry": "Au", "relative_intensity": 6, "raman_active": false, "kinetic_energy": "F 86%"}, {"frequency_cm-1": 109, "symmetry": "Ag", "relative_intensity": null, "raman_active": true, "kinetic_energy": "Ag 69%, F 31%"}, {"frequency_cm-1": 118, "symmetry": "Ag", "relative_intensity": null, "raman_active": true, "kinetic_energy": "F 63%, Ag 37%"}, {"frequency_cm-1": 124, "symmetry": "Au", "relative_intensity": 18, "raman_active": false, "kinetic_energy": "F 65%, Ag 33%"}, {"frequency_cm-1": 129, "symmetry": "Ag", "relative_intensity": null, "raman_active": true, "kinetic_energy": "F 77%, Ag 23%"}, {"frequency_cm-1": 134, "symmetry": "Au", "relative_intensity": 6, "raman_active": false, "kinetic_energy": "Ag 67%, F 33%"}, {"frequency_cm-1": 137, "symmetry": "Ag", "relative_intensity": null, "raman_active": true, "kinetic_energy": "Ag 59%, F 41%"}, {"frequency_cm-1": 143, "symmetry": "Au", "relative_intensity": 11, "raman_active": false, "kinetic_energy": "F 59%, Ag 36%"}, {"frequency_cm-1": 150, "symmetry": "Ag", "relative_intensity": null, "raman_active": true, "kinetic_energy": "F 69%, Ag 31%"}, {"frequency_cm-1": 159, "symmetry": "Au", "relative_intensity": 6, "raman_active": false, "kinetic_energy": "F 66%, Ag 28%"}, {"frequency_cm-1": 165, "symmetry": "Ag", "relative_intensity": null, "raman_active": true, "kinetic_energy": "F 89%", "motion": "stretches Ag–F"}, {"frequency_cm-1": 167, "symmetry": "Au", "relative_intensity": 14, "raman_active": false, "kinetic_energy": "Ag 50%, F 49%"}, {"frequency_cm-1": 187, "symmetry": "Ag", "relative_intensity": null, "raman_active": true, "kinetic_energy": "F 89%", "motion": "turns AlF₆ groups"}, {"frequency_cm-1": 191, "symmetry": "Au", "relative_intensity": 20, "raman_active": false, "kinetic_energy": "F 83%", "motion": "stretches Ag–F"}, {"frequency_cm-1": 201, "symmetry": "Au", "relative_intensity": 39, "raman_active": false, "kinetic_energy": "F 72%, Ag 28%", "motion": "stretches Ag–F"}, {"frequency_cm-1": 214, "symmetry": "Ag", "relative_intensity": null, "raman_active": true, "kinetic_energy": "F 83%, Ag 17%", "motion": "stretches Ag–F"}, {"frequency_cm-1": 216, "symmetry": "Au", "relative_intensity": 9, "raman_active": false, "kinetic_energy": "F 94%", "motion": "bends AlF₆ groups"}, {"frequency_cm-1": 239, "symmetry": "Au", "relative_intensity": 9, "raman_active": false, "kinetic_energy": "F 80%, Ag 18%", "motion": "stretches Ag–F"}, {"frequency_cm-1": 242, "symmetry": "Au", "relative_intensity": 17, "raman_active": false, "kinetic_energy": "F 91%", "motion": "bends AlF₆ groups"}, {"frequency_cm-1": 243, "symmetry": "Ag", "relative_intensity": null, "raman_active": true, "kinetic_energy": "F 94%", "motion": "stretches Ag–F"}, {"frequency_cm-1": 252, "symmetry": "Ag", "relative_intensity": null, "raman_active": true, "kinetic_energy": "F 91%", "motion": "stretches Ag–F"}, {"frequency_cm-1": 255, "symmetry": "Au", "relative_intensity": 10, "raman_active": false, "kinetic_energy": "F 89%", "motion": "bends AlF₆ groups"}, {"frequency_cm-1": 274, "symmetry": "Au", "relative_intensity": 33, "raman_active": false, "kinetic_energy": "F 89%", "motion": "stretches Ag–F"}, {"frequency_cm-1": 300, "symmetry": "Ag", "relative_intensity": null, "raman_active": true, "kinetic_energy": "F 97%", "motion": "bends AlF₆ groups"}, {"frequency_cm-1": 304, "symmetry": "Ag", "relative_intensity": null, "raman_active": true, "kinetic_energy": "F 96%", "motion": "stretches Ag–F"}, {"frequency_cm-1": 310, "symmetry": "Ag", "relative_intensity": null, "raman_active": true, "kinetic_energy": "F 91%", "motion": "stretches Ag–F"}, {"frequency_cm-1": 323, "symmetry": "Au", "relative_intensity": 21, "raman_active": false, "kinetic_energy": "F 95%", "motion": "stretches Ag–F"}, {"frequency_cm-1": 325, "symmetry": "Ag", "relative_intensity": null, "raman_active": true, "kinetic_energy": "F 100%", "motion": "bends AlF₆ groups"}, {"frequency_cm-1": 347, "symmetry": "Ag", "relative_intensity": null, "raman_active": true, "kinetic_energy": "F 96%", "motion": "bends AlF₆ groups"}, {"frequency_cm-1": 357, "symmetry": "Au", "relative_intensity": 4, "raman_active": false, "kinetic_energy": "F 91%", "motion": "stretches Ag–F"}, {"frequency_cm-1": 369, "symmetry": "Au", "relative_intensity": 22, "raman_active": false, "kinetic_energy": "F 80%, Al 19%", "motion": "bends AlF₆ groups"}, {"frequency_cm-1": 370, "symmetry": "Ag", "relative_intensity": null, "raman_active": true, "kinetic_energy": "F 99%", "motion": "stretches Al–F antisymmetrically"}, {"frequency_cm-1": 378, "symmetry": "Au", "relative_intensity": 35, "raman_active": false, "kinetic_energy": "F 74%, Al 24%", "motion": "bends AlF₆ groups"}, {"frequency_cm-1": 384, "symmetry": "Ag", "relative_intensity": null, "raman_active": true, "kinetic_energy": "F 97%", "motion": "stretches Al–F antisymmetrically"}, {"frequency_cm-1": 386, "symmetry": "Au", "relative_intensity": 38, "raman_active": false, "kinetic_energy": "F 80%", "motion": "bends AlF₆ groups"}, {"frequency_cm-1": 397, "symmetry": "Ag", "relative_intensity": null, "raman_active": true, "kinetic_energy": "F 85%, Ag 15%", "motion": "stretches Ag–F"}, {"frequency_cm-1": 401, "symmetry": "Au", "relative_intensity": 46, "raman_active": false, "kinetic_energy": "F 82%, Ag 16%", "motion": "stretches Ag–F"}, {"frequency_cm-1": 531, "symmetry": "Ag", "relative_intensity": null, "raman_active": true, "kinetic_energy": "F 100%", "motion": "stretches Al–F symmetrically"}, {"frequency_cm-1": 532, "symmetry": "Au", "relative_intensity": 56, "raman_active": false, "kinetic_energy": "Al 63%, F 37%", "motion": "stretches Al–F antisymmetrically"}, {"frequency_cm-1": 545, "symmetry": "Au", "relative_intensity": 100, "raman_active": false, "kinetic_energy": "Al 60%, F 40%", "motion": "stretches Al–F antisymmetrically"}, {"frequency_cm-1": 570, "symmetry": "Au", "relative_intensity": 47, "raman_active": false, "kinetic_energy": "Al 57%, F 43%", "motion": "stretches Al–F antisymmetrically"}]}, "ground_state": {"method": "r²SCAN", "program": "dft", "energy_above_hull_meV_per_atom": 18, "magnetic_order": "antiferromagnetic"}, "notes_on_the_results": {"notes": ["The Born charges, as means over directions and each element's atoms, are 1.47 for Ag, 3.27 for Al and −1.13 for F. A line's dipole needn't follow from the mean Born charges, since their principal values run from 0.29 to 3.03 for Ag, from 2.46 to 4.45 for Al and from −2.42 to 0.12 for F.", "The remaining notes are on the crystal's structure and ground state.", "The crystal's relaxation began in space group R-3 with 20 atoms in the primitive cell, and didn't keep that symmetry.", "Without a U, the gap in r²SCAN of a compound with moments on an open d shell can be several times too narrow."]}, "run_times": {"this_property": ["r²SCAN finite-difference Γ-point phonons with their ground state (40 atoms, 80 k-points, spin-polarised): 1.8 h on 16 vCPUs (Intel Xeon).", "r²SCAN single point with Berry-phase polarisation, 61 runs (40 atoms, 120 k-points, spin-polarised): 72 s to 6.5 min each on 16 vCPUs, summing to 4.0 h.", "HSE06 single point (40 atoms, 18 k-points, spin-polarised): 2.2 min on 16 vCPUs (Intel Xeon).", "HSE06 DFPT permittivity and Born charges with their ground state (40 atoms, 18 k-points, further k-points of its own for the field's response, spin-polarised): 53 min on 32 vCPUs (AMD EPYC).", "Together these used 122 vCPU-hours."]}}